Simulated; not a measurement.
{"formula": "CoSi", "space_group": "P2_13", "property": "plasma frequency and Fermi velocity", "method": {"name": "r²SCAN", "program": "The DFT code and BoltzTraP2 26.3.1", "known_error": "In our tests on 28 metals, its plasma frequencies missed the measured ones by 13% in the median and were mostly too high, most of all in the magnets Fe and FeSn, at 1.7 and 2.6 times the measured."}, "notes": ["BoltzTraP2 interpolated the bands from 352 irreducible k-points. The sums over the Fermi surface are at 300 K, without spin–orbit coupling. The plasma frequency is Drude's, unscreened. All electrons are taken to have one mean free path λ, which isn't calculated. Correlations that make electrons heavier are left out."], "caution": "Some of these results are doubtful; see the notes after them.", "values": {"plasma_frequency_eV": 0.88, "rms_fermi_velocity_1e5_m_per_s": 1.49, "resistivity_times_mean_free_path_1e-16_ohm_m2": 114}, "structure": {"cell": {"a": 4.383}, "sites": [["Co", "4a", 0.1043, 0.1043, 0.1043], ["Si", "4a", 0.4065, 0.4065, 0.4065]], "relaxed_in": "r²SCAN", "starting_structure": "a measured one from the Crystallography Open Database"}, "ground_state": {"method": "r²SCAN", "program": "dft", "energy_above_hull_meV_per_atom": 0, "magnetic_order": "none"}, "notes_on_the_results": {"notes": ["In this method it has few carriers, whose number rests on a slight overlap of the bands, so these figures are only rough.", "The remaining notes are on the crystal's structure and ground state.", "Learned potentials relaxed some other structures of this formula and put them higher, and DFT didn't calculate them, so one may still be lower."]}, "run_times": {"this_property": ["r²SCAN single point with band energies, 2 runs (8 atoms, 9×9×9 k-mesh): 19 s (bands at 60 k-points) and 30 s (bands at 152 k-points) on 4 vCPUs (AMD EPYC).", "r²SCAN single point with band energies, 3 runs (8 atoms, 9×9×9 k-mesh): from 11 s to 16 s (both of those: bands at 320 k-points) on 16 vCPUs (Intel Xeon), summing to 41 s.", "BoltzTraP2, band interpolation and Boltzmann transport, 3 runs (8 atoms, 4 bands): from 4 s (60 irreducible k-points) to 5 s (352 irreducible k-points) on 4 vCPUs (AMD EPYC), summing to 13 s.", "Together these used 15 vCPU-minutes."]}}